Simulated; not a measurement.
{"formula": "BaGeTeO6", "space_group": "P-6c2", "property": "piezoelectric response", "method": {"name": "r²SCAN, from the Berry phases and stresses of strained cells, the Born charges and the vibrations at Γ, at 0 K", "program": "dft", "known_error": "In our tests of r²SCAN on three crystals like wurtzite, d₃₃ was 2 to 20% from the measured one, and a soft crystal's coefficients, or those whose electrons' and atoms' parts largely cancel, can be much further off."}, "notes": ["The coefficients are the independent ones of one domain, in Voigt's notation, with x along a and y in the plane of a and b. e is for a held strain, and d for a free crystal.", "The values leave out spin–orbit coupling.", "The remaining notes are on the crystal's structure and ground state.", "The gap in r²SCAN is typically 20 to 30% too narrow, by our tests."], "caution": "Some of these results are doubtful; see the notes after them.", "structure": {"cell": {"a": 5.109, "c": 11.666}, "sites": [["Ba", "2b", 0, 0, 0.25], ["Ge", "2c", "1/3", "2/3", 0], ["Te", "2e", "2/3", "1/3", 0], ["O", "12l", 0.0039, 0.3885, 0.093]], "relaxed_in": "r²SCAN", "starting_structure": "a calculated one from the Open Quantum Materials Database"}, "values": {"largest_longitudinal_e_C_per_m2": 0.09, "largest_longitudinal_d_pC_per_N": 0.8, "largest_shear_d_pC_per_N": 1.5, "size_of_hydrostatic_d_pC_per_N": 0.0, "largest_longitudinal_g_mV_m_per_N": 8.9, "largest_thickness_coupling_k2_percent": 0.0, "largest_shear_thickness_coupling_k2_percent": 0.2, "largest_clamped_film_e31f_C_per_m2": 0.13, "largest_harvesting_figure_GPa": 0.2, "e_C_per_m2": {"e22": -0.09}, "d_pC_per_N": {"d22": -0.8}, "elastic_constants_GPa": {"C11": 226, "C12": 109, "C13": 52.9, "C33": 131, "C44": 34.0}}, "ground_state": {"method": "r²SCAN", "program": "dft", "energy_above_hull_meV_per_atom": 0, "magnetic_order": "none"}, "notes_on_the_results": {"notes": ["The longitudinal e is largest in size along the lattice's [1 −1 0], at −0.09 C/m². Of that, +0.03 comes from the electrons with the atoms held, and −0.12 from the atoms' shifts, to which the vibration at 448 cm⁻¹ (95% O, by kinetic energy) gives −0.16.", "A plate's most nearly longitudinal thickness vibration has a coupling k² of under 0.1%, however the plate is cut. A shear thickness vibration's k² is up to 0.2%, with the normal along a.", "In a film that its substrate holds in the plane, the transverse coefficient e₃₁,f, which is the charge on its faces for a stretch in the plane, is up to 0.13 C/m² in size, with the film's normal along the lattice's [1 −1 0]. The harvesting figure e₃₁,f²/ε is up to 0.2 GPa, with the normal along the lattice's [1 −1 0], where the film's relative permittivity is 9.7.", "In size, the largest longitudinal d is 0.8 pC/N, along the lattice's [1 −1 0]. The largest voltage coefficient g of a plate with electrodes on its faces, which is d over the free crystal's permittivity, both along its normal, is 8.9 mV m/N, along the lattice's [1 −1 0]. The largest shear coefficient of any cut is 1.5 pC/N in size, with the field along a, and the shear in a plane that contains the field. The crystal isn't polar, so an equal pressure on all sides gives no polarisation.", "No total e here reaches 0.1 C/m², and two programs' values can differ by 0.02 C/m², so e and the figures that follow from it are rough."]}, "run_times": {"this_property": ["r²SCAN DFPT Γ-point phonons, permittivity and Born charges with their ground state (18 atoms, 50 k-points, 72-point k-mesh for the field's response in a reduced basis): 4.2 min on 16 vCPUs (Intel Xeon).", "r²SCAN single point with Berry-phase polarisation, 5 runs (18 atoms, 75 k-points): 46 to 85 s each on 4 vCPUs (Intel Xeon), summing to 5.1 min.", "Together these used 87 vCPU-minutes."]}}